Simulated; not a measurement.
{"formula": "SmCu2Ge2", "space_group": "I4/mmm", "property": "orbital make-up of the electronic states", "method": {"name": "r²SCAN, with Löwdin's projections of the states", "program": "our DFT code", "known_error": "In our tests on 61 crystals, our DFT code and VASP agreed within 0.05 eV on a centre and 1 point on a share nine times in ten, but another choice of orbitals often changes a share by 10 to 60% of itself, and typically moves a centre by 0.1 eV, or by 0.3 for an early metal's d and 0.7 for a metal's p."}, "notes": ["Our DFT code projects the states on free atoms' orbitals, made orthogonal by Löwdin's method, and our own script averages over energy, so counts and shares are approximate.", "A shell's centre is the mean energy of the middle 80% of its filled states, over all its element's atoms, and its marks are the means around their 10% and 90% points. Its count includes its share of the bonds, so a formally empty shell has one too.", "Energies are from the Fermi level, and states are counted down to −12 eV, or −17 for Sm 5d, Ge 4s and Ge 4p. A shell may have gaps between its marks, so its centre is a mean and needn't be a level. Weight in a distant band can pull a mark far out, and the centre too.", "Densities of states are of both spins, and are converged to about 5%, except beside narrow peaks and in dips. Those at the Fermi level are averaged over about 0.1 eV, so beside a steep edge they take in its tail.", "The rest of the states lies in shells that aren't named, such as most elements' outer s, or in no orbital, as between the atoms. Most metals' empty p shells aren't projected on, so their neighbours' counts and shares take in part of that weight.", "The d shell of Sm is wide enough to take in part of the neighbours' states, so its weight in the filled states and at the Fermi level can be too high.", "The remaining notes are on the crystal's structure and ground state.", "Sm is calculated as trivalent, with its 4f electrons held in the core, so their moment and levels are left out. Its PAW file is pslibrary's, regenerated with an added f projector that was set by agreement with VASP."], "caution": "The crystal's structure or ground state is in some doubt; see the notes after the results.", "structure": {"cell": {"a": 4.091, "c": 10.205}, "sites": [["Sm", "2a", 0, 0, 0], ["Cu", "4d", 0, 0.5, 0.25], ["Ge", "4e", 0, 0, 0.3782]], "relaxed_in": "r²SCAN", "starting_structure": "a calculated one from the Materials Project"}, "values": {"filled_shells": {"Sm 5d": {"electrons_per_atom": 2.3, "centre_eV": -2.78, "lower_mark_eV": -8.3, "upper_mark_eV": -0.5}, "Cu 3d": {"electrons_per_atom": 9.7, "centre_eV": -3.58, "lower_mark_eV": -4.5, "upper_mark_eV": -2.4}, "Ge 4s": {"electrons_per_atom": 1.4, "centre_eV": -9.29, "lower_mark_eV": -11.1, "upper_mark_eV": -3.7}, "Ge 4p": {"electrons_per_atom": 3.2, "centre_eV": -3.47, "lower_mark_eV": -6.5, "upper_mark_eV": -1.0}}, "states_at_the_fermi_level_per_eV_per_atom": 0.24, "mean_states_per_eV_per_atom_in_ranges_from_the_fermi_level": {"−1.5 to 0 eV": 0.39, "−0.3 to 0 eV": 0.26, "0 to 0.3 eV": 0.21, "0 to 1.5 eV": 0.27}, "shares_at_the_fermi_level_percent": {"Ge 4p": 41, "Sm 5d": 33, "Cu 3d": 15, "Ge 4s": 3, "the rest": 8}, "states_at_the_fermi_level_per_eV_per_atom_of_its_element": {"Sm 5d": 0.39, "Cu 3d": 0.088, "Ge 4s": 0.019, "Ge 4p": 0.24}}, "ground_state": {"method": "r²SCAN", "program": "our DFT code", "energy_above_hull_meV_per_atom": 0, "magnetic_order_without_4f_moments": "none"}, "notes_on_the_results": {"notes": ["Within 1.5 eV of the Fermi level the density of states, per eV and atom and averaged over about 0.1 eV, is highest (0.67) at −1.45 eV. Within 1.5 eV of the Fermi level it is lowest (0.15) at +0.45 eV.", "The remaining notes are on the crystal's structure and ground state.", "Learned potentials relaxed some other structures of this formula and put them higher, and DFT didn't calculate them, so one may still be lower."]}, "run_times": {"this_property": ["Our DFT code, r²SCAN single point with density of states (5 atoms, 9×9×9 k-mesh, 17×17×17 k-mesh for the density of states): 20 s on 4 vCPUs (AMD EPYC)."]}}